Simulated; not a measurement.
{"formula": "Cd5O4(OH)2", "space_group": "P-3m1", "property": "spin–orbit splittings at the band edges", "method": {"name": "r²SCAN with spin–orbit coupling", "program": "dft", "known_error": "In our tests on 11 semiconductors with no atom heavier than tellurium, r²SCAN's split-off energies were typically 5% under the measured ones (in Carrier and Wei, arXiv:cond-mat/0403409), while its gaps are usually too narrow, and its spin splittings have had only one test against measurement (Sakano et al., arXiv:1205.3005)."}, "notes": ["The bands, and so the gap, were made self-consistent with spin–orbit coupling, with no atom moved.", "The crystal has an inversion, which with time reversal keeps every level twofold, so no band's spins are split.", "The remaining notes are on the crystal's structure and ground state.", "The gap of an oxide of Zn, Cd, In or tetravalent Sn in r²SCAN+rVV10 is often half the real one."], "values": {"r²SCAN_gap_without_the_coupling_eV": 0.55, "r²SCAN_gap_with_the_coupling_eV": 0.53, "valence_top_at": "A", "conduction_bottom_at": "Γ", "valence_spin_splitting_meV": 0, "valence_spin_splitting_coefficient_α_eV_Å": 0, "conduction_spin_splitting_meV": 0, "conduction_spin_splitting_coefficient_α_eV_Å": 0}, "structure": {"cell": {"a": 3.354, "c": 15.681}, "sites": [["Cd", "1a", 0, 0, 0], ["Cd", "2d", "1/3", "2/3", 0.1704], ["Cd", "2d", "1/3", "2/3", 0.6591], ["O", "2c", 0, 0, 0.2557], ["O", "2d", "1/3", "2/3", 0.4165], ["O", "2d", "1/3", "2/3", 0.9148], ["H", "2d", "1/3", "2/3", 0.478]], "relaxed_in": "r²SCAN+rVV10", "starting_structure": "a calculated one, made by putting other elements into a structure from the Materials Project or the Crystallography Open Database and relaxing it with the learned potential PET-OMat"}, "ground_state": {"method": "r²SCAN+rVV10", "program": "dft", "energy_above_hull_meV_per_atom": 19, "magnetic_order": "none"}, "notes_on_the_results": {"notes": ["Without the coupling, neither edge is a threefold level that lies clear of the other bands, so no split-off energy is given."]}, "run_times": {"this_property": ["r²SCAN single point, 2 runs (13 atoms): 5 s (98 k-points) and 11 s (288 k-points) on 4 vCPUs.", "r²SCAN single point with band energies (13 atoms, 162 k-points, bands at 115 k-points): 14 s on 16 vCPUs (Intel Xeon).", "r²SCAN single point with band energies (13 atoms, 162 k-points, bands at 13 k-points): 8 s on 4 vCPUs (AMD EPYC).", "r²SCAN+SOC single point with band energies (13 atoms, 144 k-points, with a search for the band edges over many further k-points): 12 s on 16 vCPUs (Intel Xeon).", "Together these used 8.5 vCPU-minutes."]}}